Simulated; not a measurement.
{"series": "Ta((CH3)3CN)(N(CH3)2)*, on the clean faces of conductors", "what_changes": "the face", "about": "These values are gathered from the members' own records, and the series may have further members that aren't given here. A pair of members is compared in the methods that have both. The methods disagree on it if two put it in opposite orders, each by more than any stated margin, and it's otherwise too close to tell if one is within that margin. Signs are counted likewise. A percentage is null where the mean size is within the margin. Agreement between methods doesn't show that they're right.", "quantities": [{"quantity": "the energy of Ta(solid) + 6 CH4(g) + 2 NH3(g) → Ta((CH3)3CN)(N(CH3)2)* + 7.5 H2(g), in eV", "methods_and_checks": ["Plane-wave PAW DFT. rev-vdW-DF2 made the structures and vibrations, from starts that learned potentials proposed, and r²SCAN+rVV10, optB88-vdW and RPBE are single points on those structures. optB88-vdW is close kin to rev-vdW-DF2, so their agreement shows little, and RPBE has no dispersion, so it binds large fragments too weakly. A star marks what is adsorbed. Each fragment is alone in its cell on a clean face, where a film that grows is crowded and rough. Energies are electronic, with no zero-point energy unless they say so. Against 9 binding energies of H, O and small molecules on Ru, Rh and Ir, derived from measurements, the mean absolute error was 0.33 eV (29% of the mean size) in rev-vdW-DF2, 0.49 (43%) in r²SCAN+rVV10, 0.33 (29%) in optB88-vdW and 0.29 (25%) in RPBE. In rev-vdW-DF2, all of them were too strong. RPBE's error is mostly that of NH₃ and two alkanes, which it binds too weakly or not at all. In rev-vdW-DF2, 7 differences between them of over 0.2 eV (0.61 on average) were 25% off, and 100% had the right sign. So rev-vdW-DF2 missed our pass mark (0.2 eV and 25%, with differences under 50% off and 85% right in sign). Trends between faces are barely tested. No measured case had a halogen, a precursor or a large ligand, or was on Mo or a compound. In all 26 whole reactions that were checked against tabulated enthalpies (of metal halides, carbonyls and RuO₄), all four methods put the way from the gaseous precursor to the film too far uphill, by a mean 1.6 to 1.9 eV a molecule (47% to 57% of the mean size). Their spread doesn't show this error, and how it's shared among the steps is unknown."], "members": [{"member": "Al₃Ta(110)", "rev-vdW-DF2": 2.96, "r²SCAN+rVV10": 3.5, "optB88-vdW": 2.69, "RPBE": 5.39}, {"member": "TaSi₂(10-12)", "rev-vdW-DF2": 1.99, "r²SCAN+rVV10": 2.37, "optB88-vdW": 1.82, "RPBE": 4.64}, {"member": "ε-TaN(10-11)", "rev-vdW-DF2": 1.59, "r²SCAN+rVV10": 1.93, "optB88-vdW": 1.21, "RPBE": 4.56}], "agreement": {"margin": 0.05, "all methods but RPBE": {"on_each_member's_sign": {"agree": 3, "disagree": 0}, "on_each_pair's_order": {"agree": 3, "disagree": 0}}, "all methods": {"on_each_member's_sign": {"agree": 3, "disagree": 0}, "on_each_pair's_order": {"agree": 3, "disagree": 0}}, "r²SCAN+rVV10 against rev-vdW-DF2": {"on_each_member's_sign": {"agree": 3, "disagree": 0}, "on_each_pair's_order": {"agree": 3, "disagree": 0}, "mean_difference": 0.42, "mean_absolute_difference_as_percent_of_the_mean_size": 19.3, "mean_absolute_difference_in_changes_between_members_as_percent_of_their_mean_size": 14.6}, "optB88-vdW against rev-vdW-DF2": {"on_each_member's_sign": {"agree": 3, "disagree": 0}, "on_each_pair's_order": {"agree": 3, "disagree": 0}, "mean_difference": -0.273, "mean_absolute_difference_as_percent_of_the_mean_size": 12.5, "mean_absolute_difference_in_changes_between_members_as_percent_of_their_mean_size": 15.3}, "RPBE against rev-vdW-DF2": {"on_each_member's_sign": {"agree": 3, "disagree": 0}, "on_each_pair's_order": {"agree": 3, "disagree": 0}, "mean_difference": 2.68, "mean_absolute_difference_as_percent_of_the_mean_size": 123.1, "mean_absolute_difference_in_changes_between_members_as_percent_of_their_mean_size": 39.4}}}]}